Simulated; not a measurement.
{"formula": "La4Al2O9", "space_group": "P2_1/c", "property": "effective masses", "method": {"name": "r²SCAN without spin–orbit coupling or phonons, as the bare bands' conductivity masses, averaged over each edge's carriers at 300 K", "program": "The DFT code and BoltzTraP2 26.3.1", "known_error": "We have no test on bands as narrow as its holes', whose masses depend strongly on the functional, and whose real carriers often hop as small polarons, while in our tests the electrons' masses of 12 semiconductors were 8% off HSE06's."}, "notes": ["A carrier's mass is the harmonic mean over directions.", "The distance to the next band is the least at one k-point, among the states within 0.1 eV of the edge.", "Coordinates of k are in the reciprocal axes of the conventional cell.", "The remaining notes are on the crystal's structure and ground state.", "The gap in r²SCAN is typically 20 to 30% too narrow, by our tests."], "structure": {"cell": {"a": 7.946, "b": 11.087, "c": 11.449, "beta": 109.82}, "sites": [["La", "4e", 0.0246, 0.0943, 0.2922], ["La", "4e", 0.1667, 0.6256, 0.5737], ["La", "4e", 0.3369, 0.1262, 0.9173], ["La", "4e", 0.4721, 0.5811, 0.188], ["Al", "4e", 0.1503, 0.1937, 0.6229], ["Al", "4e", 0.2721, 0.6957, 0.8689], ["O", "4e", 0.0633, 0.7392, 0.8778], ["O", "4e", 0.0703, 0.0079, 0.8981], ["O", "4e", 0.1374, 0.2284, 0.4708], ["O", "4e", 0.2029, 0.0445, 0.6748], ["O", "4e", 0.2694, 0.7172, 0.2388], ["O", "4e", 0.281, 0.2156, 0.2471], ["O", "4e", 0.279, 0.5443, 0.8268], ["O", "4e", 0.4146, 0.7336, 0.0172], ["O", "4e", 0.4252, 0, 0.1064]], "relaxed_in": "r²SCAN", "starting_structure": "a calculated one from the Materials Project"}, "values": {"electron_mass_mₑ": 0.64, "electron_masses_by_direction_mₑ": {"at 15° from the normal to the ab plane": 0.61, "along b": 0.65, "at 15° from a": 0.66}, "electron_density_of_states_mass_mₑ": 0.62, "effective_density_of_conduction_states_at_300_K_per_cm3": 1.2e+19, "conduction_bottom_at": "Γ", "distance_to_the_next_conduction_band_eV": 0.49, "hole_mass_mₑ": 9.1, "hole_masses_by_direction_mₑ": {"at 17° from [10−1]": 8.2, "at 4° from [101]": 9.6, "along b": 9.7}, "hole_density_of_states_mass_mₑ": 11, "effective_density_of_valence_states_at_300_K_per_cm3": 9.5e+20, "valence_top_at": "near k = (0.44, 0.22, −0.23)", "distance_to_the_next_valence_band_eV": 0.0}, "ground_state": {"method": "r²SCAN", "program": "dft", "energy_above_hull_meV_per_atom": 12, "magnetic_order": "none"}, "run_times": {"this_property": ["r²SCAN single point with band energies, 6 runs (60 atoms, 12 k-points): from 15 s (bands at 1 k-point) to 5.5 min (bands at 320 k-points) on 16 vCPUs (AMD EPYC), summing to 17 min.", "BoltzTraP2, band interpolation and Boltzmann transport (60 atoms, 24 bands, 388 irreducible k-points): 5 s on 4 vCPUs (AMD EPYC).", "Together these used 4.6 vCPU-hours."]}}